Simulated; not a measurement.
{"fragment": "CH3C(O)CHCCH2", "formula": "C5H6O", "face": "η₂-CuAl(001)", "about": "Part of a network of reactions for the thermal atomic layer deposition of CuAl on itself. The slab was cut from the crystal at rev-vdW-DF2's lattice (a = 12.064, b = 4.085, c = 6.914 Å), and is 11.3 Å thick, with its lowest 70% of atoms held and Al and Cu outermost. That cell is monoclinic, with β = 124.9°. In rev-vdW-DF2 it had the lowest surface energy of 43 endings of 6 low-index faces that aren't polar, each in its smallest cell, at chemical potentials midway between those of the film's equilibria with its two neighbouring solids. In rev-vdW-DF2's tests of this slab with Cl, CO and an adatom, a finer k-mesh than the energies' moved an energy of adsorption by up to 0.02 eV (1.6%), a wider cell (where the site was the same) by 0.01 eV (1.1%), and more held layers by 0.05 eV (3.6%), where the percentages are of those energies' mean size. The film is taken to be this form of the crystal, though it may grow in another, or be amorphous.", "method": "Plane-wave PAW DFT. rev-vdW-DF2 made the structures and vibrations, from starts that learned potentials proposed, and r²SCAN+rVV10, optB88-vdW and RPBE are single points on those structures. optB88-vdW is close kin to rev-vdW-DF2, so their agreement shows little, and RPBE has no dispersion, so it binds large fragments too weakly. A star marks what is adsorbed. Each fragment is alone in its cell on a clean face, where a film that grows is crowded and rough. Energies are electronic, with no zero-point energy unless they say so. The slab is Al60Cu55, with its lowest 80 atoms held, in a cell of 1.23 nm² by 27.5 Å, with a dipole correction. Its k-mesh is 2×2 shifted for structures and 3×3 shifted for energies, which are extrapolated from a Gaussian smearing of 0.2 eV. Each energy had a search for lower electronic states. rev-vdW-DF2's also tested for a magnet, and the other methods have spin only where it found one. Free molecules and solids were relaxed in rev-vdW-DF2 too, in cells and meshes of their own, and each method has one cutoff for them and the slab. Atoms count as bonded within 1.22 times the sum of their covalent radii plus 0.1 Å, and hollows of different stacking aren't told apart. Wavenumbers are with the slab held still, so by the reduced mass the stretch of a bond to one of its atoms is too low, by up to about half where that atom is much the lighter.", "search": "The learned potential PET-MAD relaxed 112 starts, which were made by docking it at random sites. It then tried 96 changes to the lowest. Another learned potential relaxed 144 more starts. DFT relaxed 5 of the proposed structures.", "known_errors": ["Against 9 binding energies of H, O and small molecules on Ru, Rh and Ir, derived from measurements, the mean absolute error was 0.33 eV (29% of the mean size) in rev-vdW-DF2, 0.49 (43%) in r²SCAN+rVV10, 0.33 (29%) in optB88-vdW and 0.29 (25%) in RPBE. In rev-vdW-DF2, all of them were too strong. RPBE's error is mostly that of NH₃ and two alkanes, which it binds too weakly or not at all. In rev-vdW-DF2, 7 differences between them of over 0.2 eV (0.61 on average) were 25% off, and 100% had the right sign. So rev-vdW-DF2 missed our pass mark (0.2 eV and 25%, with differences under 50% off and 85% right in sign). Trends between faces are barely tested. No measured case had a halogen, a precursor or a large ligand, or was on Mo or a compound.", "A random 75 early fragments were searched again, about three times as hard and from another seed. In rev-vdW-DF2 that found a state over 0.1 eV lower (3% of a mean formation energy) in 6 of them, by at most 0.8 eV. The larger ones among them had had about 50 to 65 starts on PET-MAD, where later ones have 112."], "first_starts_that_became_something_else_on_PET-MAD": {"cyclo[C(CH3)(O)CH2CCH]*": 1}, "adsorption_energy_eV": {"reaction": "CH3C(O)CHCCH2(g) → CH3C(O)CHCCH2*", "rev-vdW-DF2": -3.28, "r²SCAN+rVV10": -3.46, "optB88-vdW": -3.45, "RPBE": -2.09, "range": "1.37 eV, 45% of their mean size (0.18 eV without RPBE)", "signs": "agree"}, "formation_energy_eV": {"reaction": "5 CH4(g) + H2O(g) → CH3C(O)CHCCH2* + 8 H2(g)", "rev-vdW-DF2": 3.99, "r²SCAN+rVV10": 4.66, "optB88-vdW": 3.7, "RPBE": 5.66, "range": "1.96 eV, 44% of their mean size (0.96 eV without RPBE)", "signs": "agree"}, "desorption": {"about": "Whole, by detailed balance with an ideal gas, assuming that every collision sticks with no barrier, on 15 sites a nm². It may react sooner. The adsorbate's atoms vibrate harmonically on a rigid slab, with imaginary modes and those under 50 cm⁻¹ raised to that, which understates the entropy of what is loosely bound.", "°C": [200, 300, 400], "rev-vdW-DF2_zero_point_change_on_adsorbing_eV": 0.06, "free_energy_of_adsorption_at_10_Pa_eV": {"rev-vdW-DF2": [-1.76, -1.46, -1.15], "r²SCAN+rVV10": [-1.94, -1.63, -1.33], "optB88-vdW": [-1.93, -1.62, -1.32], "RPBE": [-0.58, -0.27, 0.03]}, "log10_rate_constant_per_s": {"rev-vdW-DF2": [-14.8, -8.9, -4.8], "r²SCAN+rVV10": [-16.7, -10.4, -6.1], "optB88-vdW": [-16.6, -10.3, -6.0], "RPBE": [-2.2, 1.5, 4.1], "range": [14.5, 11.9, 10.2], "range_without_RPBE": [1.9, 1.5, 1.3]}}, "in_rev-vdW-DF2": {"bonded": "C to 1 Al (×2); O to 1 Al", "bonds_to_the_slab_Å": {"C4–Al(s)": [2.01], "C5–Al(s)": [2.32], "O12–Al(s)": [1.81]}, "own_bonds_Å": {"C1–C4": 1.35, "C4–C5": 1.49, "C5–C7": 1.41, "C7–C8": 1.5, "C7–O12": 1.31}, "bader_charge_e": -1.61, "bader_charges_e": {"C1": -0.09, "C4": -0.6, "C5": -0.34, "C7": 0.67, "C8": 0.01, "O12": -1.36}, "work_function_eV": {"clean": 4.09, "with_it": 3.94}, "largest_move_of_a_slab_atom_Å": 0.34, "wavenumbers_cm-1": "54 97 110 124 140 187 237 263 334 377 441 514 577 587 691 854 887 899 961 994 1017 1123 1207 1337 1362 1381 1408 1410 1466 1544 2926 2974 2977 2979 3039 3060", "poses_and_their_eV_above_it_on_the_structures_mesh": [["C to 1 Al (×3); O to 1 Al", -0.01], ["C to 1 Al (×2); O to 1 Al", 0.0], ["C to 1 Cu; C to 1 Al (×2); O to 1 Al", 0.0], ["C to 1 Al (×2); C to 1 Al and 1 Cu; O to 2 Al", 0.08]], "structure_Å": "C1 0.00 0.00 2.82; H2 0.48 -0.98 2.72; H3 0.32 0.60 3.68; C4 -0.94 0.42 1.94; C5 -1.49 1.79 2.17; H6 -0.82 2.45 2.74; C7 -2.83 2.19 2.30; C8 -3.16 3.46 3.03; H9 -3.91 4.04 2.46; H10 -3.62 3.18 3.99; H11 -2.28 4.08 3.22; O12 -3.87 1.53 1.87; Al(s) -1.20 -0.66 0.27; Al(s) -1.34 2.82 0.10; Al(s) -4.58 1.26 0.22"}, "run_times": ["a search for a fragment's poses with the learned potential PET-MAD (127 atoms): 1,111 s on 16 vCPUs (AMD EPYC).", "relaxations with a learned potential, and not DFT (127 atoms): 34 s on one shared H100.", "rev-vdW-DF2 relaxation of a slab, 6 runs (115 to 127 atoms): 106 to 261 s each on 16 vCPUs (AMD EPYC, Intel Xeon).", "rev-vdW-DF2 single point on a slab, with a search for lower electronic states, 4 runs (115 to 127 atoms): 61 to 783 s each on 16 vCPUs (Intel Xeon).", "r²SCAN+rVV10 single point on a slab, with a search for lower electronic states, 2 runs (115 to 127 atoms): 171 to 333 s each on 16 vCPUs (AMD EPYC).", "optB88-vdW single point on a slab, with a search for lower electronic states, 2 runs (115 to 127 atoms): 266 to 297 s each on 16 vCPUs (Intel Xeon).", "RPBE single point on a slab, with a search for lower electronic states, 2 runs (115 to 127 atoms): 43 to 114 s each on 16 vCPUs (AMD EPYC, Intel Xeon).", "rev-vdW-DF2 force constants of an adsorbate by finite differences in the DFT code, 2 runs (127 atoms): 1,258 to 1,603 s each on 16 vCPUs (AMD EPYC, Intel Xeon)."]}